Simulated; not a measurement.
{"formula": "Sm3NiAlS7", "space_group": "P6_3", "property": "spontaneous polarisation and its reversal", "method": {"name": "r²SCAN, by the Berry phase along a path from a relaxed non-polar structure, at 0 K", "program": "Our DFT code, with our own scripts for that structure, the path, the branch and the barrier", "known_error": "The error of these figures isn't known, since our tests against measurement counted no such run."}, "notes": ["Of six far references that were found, DFT was given only the two that a learned potential, PET-OMat, chose after relaxing each itself. No value here is the potential's.", "References were sought only in the crystal's primitive cell. An antipolar order that needs a larger cell wasn't tried, and could lie far lower, even below the crystal.", "The search can miss a real ferroelectric, as in our tests it did NaNO₂, which reverses by turning its groups.", "The remaining notes are on the crystal's structure and ground state.", "Sm is calculated as trivalent, with its 4f electrons held in the core, so their moment and levels are left out. Its PAW file is pslibrary's, regenerated with an added f projector that was set by agreement with VASP.", "Sm's empty 4f level may really lie below the conduction band, and narrow the gap.", "r²SCAN can choose the wrong magnetic order, or give one to a crystal that really has none."], "caution": "Some of these results are doubtful; see the notes after them.", "values": {"spontaneous_polarisation_μC_per_cm2": null, "switching_barrier_upper_bound_meV_per_atom": null, "polar_well_depth_upper_bound_meV_per_atom": null, "ideal_switching_field_upper_bound_MV_per_cm": null}, "structure": {"cell": {"a": 9.74, "c": 6.185}, "sites": [["Sm", "6c", 0.1554, 0.3763, 0], ["Ni", "2a", 0, 0, 0.3268], ["Al", "2b", "1/3", "2/3", 0.4242], ["S", "2b", "1/3", "2/3", 0.784], ["S", "6c", 0.0976, 0.2287, 0.5879], ["S", "6c", 0.0922, 0.5691, 0.276]], "relaxed_in": "r²SCAN", "starting_structure": "a calculated one from the Materials Project"}, "ground_state": {"method": "r²SCAN", "program": "our DFT code", "energy_above_hull_meV_per_atom": 0, "magnetic_order_without_4f_moments": "antiferromagnetic"}, "notes_on_the_results": {"notes": ["Those differ slightly, which adds to the error of any difference between the runs, and can by itself fail a check.", "This run failed a check, so its figures are only in these notes, as calculated, and aren't given as values. The route that was found is so long and so high that it says little of the crystal's own polarisation.", "The polarisation came out as 35.1 μC/cm², along −c. The polarisation is the change from the reference, a non-polar structure halfway to the reversed crystal, on the one branch that the Berry phase follows over 10 points of a path from there to the crystal, which are interpolated and not relaxed. It is the charge that this route carries, and one that moves other atoms, or turns whole molecules, can give another size or the opposite sign.", "Relaxed with its symmetry held, the reference has space group P-1, and came out 216 meV per atom above the crystal.", "With its own axes and origin, it has a = 6.401 Å, b = 9.373 Å, c = 9.586 Å, alpha = 61.86°, beta = 88.17° and gamma = 84.99°, with Sm at 2i (0.1803, 0.7966, 0.7989), Sm at 2i (0.2992, 0.3693, 0.8125), Sm at 2i (0.3014, 0.8208, 0.3961), Ni at 1a (0, 0, 0), Ni at 1d (0.5, 0, 0), Al at 2i (0.248, 0.4435, 0.2172), S at 1b (0, 0, 0.5), S at 1c (0, 0.5, 0), S at 1e (0.5, 0.5, 0), S at 1h (0.5, 0.5, 0.5), S at 2i (0.0301, 0.611, 0.6208), S at 2i (0.217, 0.1049, 0.1093), S at 2i (0.254, 0.7322, 0.1385), S at 2i (0.2814, 0.0959, 0.7758) and S at 2i (0.4591, 0.212, 0.3601).", "From the reference to the crystal, the crystal's sites move along the polarisation by Sm +0.33, Ni −0.14, Al +0.80, S1 +0.09, S2 −0.21 and S3 +0.18 Å, measured from the mean of the S atoms. The largest shift in any direction is 1.52 Å, of Al.", "Barrier to reversal: 216 meV per atom, since the reference is the top of the path. Another route could be easier.", "Ideal switching field: 118 MV/cm, from the path's steepest slope of the energy against the polarisation, with the whole crystal turning over at once. Real crystals switch at far lower fields, by moving the walls between domains, if they don't break down first.", "The path has a gap at every point that was calculated, and the reference's is 0.19 eV.", "Another reference, in space group P6_3/m, lies 286 meV per atom above the crystal. It gives no polarisation, since it came out with no gap, or one under 0.15 eV, which in a magnet may be a failing of the calculation.", "The search found only far references, which take a large shear, or a shift of over 1.2 Å for some atom or 0.56 Å as a root mean square. A real crystal may well not switch by so long a route.", "The remaining notes are on the crystal's structure and ground state.", "Without a U, the gap in r²SCAN of a compound with moments on an open d shell can be several times too narrow."]}, "run_times": {"this_property": ["The learned potential PET-OMat, screening of polarisation-switching paths (24 atoms, 6 paths): 24 s on 4 vCPUs (Intel Xeon).", "Our DFT code, r²SCAN relaxation, 2 runs (24 atoms, spin-polarised): 39 s (45 k-points, 2 steps) and 98 s (24 k-points, 10 steps) on 16 vCPUs (Intel Xeon).", "Our DFT code, r²SCAN single point (24 atoms, 80 k-points, spin-polarised): 70 s on 16 vCPUs (Intel Xeon).", "Our DFT code, r²SCAN relaxation, 3 runs (24 atoms, spin-polarised): from 7.7 min (128 k-points, 8 steps) to 25 min (36 k-points, 16 steps) on 16 vCPUs (Intel Xeon), summing to 49 min.", "Our DFT code, r²SCAN single point (24 atoms, 250 k-points, spin-polarised): 57 s on 16 vCPUs (Intel Xeon).", "Our DFT code, r²SCAN single point with band energies, 3 runs (24 atoms, 80 k-points, spin-polarised): from 71 s (bands at 15 k-points) to 2.5 min (bands at 160 k-points) on 16 vCPUs (Intel Xeon), summing to 5.6 min.", "Our DFT code, r²SCAN single point with Berry-phase polarisation, 10 runs (24 atoms, 45 k-points, spin-polarised): 22 to 90 s each on 16 vCPUs, summing to 9.5 min.", "Together these used 18 vCPU-hours."]}}